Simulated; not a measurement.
{"formula": "La6NiGe2", "space_group": "P-62m", "property": "electric field gradients and quadrupole couplings", "method": {"name": "r²SCAN", "program": "our DFT code", "known_error": "In our tests on 74 crystals, 83 quadrupole couplings of various elements lay typically 10% from the measured ones, and within 25% four times in five, though small ones can be far off."}, "notes": ["The gradients are for atoms at rest. Vzz is the tensor's principal value of largest size. A coupling is the size of eQVzz/h, for the isotope's tabulated quadrupole moment Q (Stone, IAEA, INDC(NDS)-0833, 2021). A site's number counts its element's sites in the structure's order.", "The gradient at Ni is less sure than the known error says. In our repeats of gradients over 0.3 × 10²¹ V/m² that passed our other checks, our DFT code's and VASP's sizes differed by over a quarter at 17 of 48 sites of Ni and 12 of 44 of Ir, against 4% of all others."], "caution": "Some of these results are doubtful; see the notes after them.", "structure": {"cell": {"a": 8.139, "c": 4.429}, "sites": [["La", "3f", 0.4383, 0, 0], ["La", "3g", 0.7695, 0, 0.5], ["Ni", "1a", 0, 0, 0], ["Ge", "2d", "1/3", "2/3", 0.5]], "relaxed_in": "r²SCAN", "starting_structure": "a calculated one from the Alexandria database"}, "values": {"sites": {"La1": {"Vzz_1e21_V_per_m2": 17.6, "asymmetry": 0.49, "Vzz_axis": "at right angles to c (towards a neighbouring Ni)", "isotope": "139La", "quadrupole_coupling_size_MHz": 87.4, "highest_NQR_line_MHz": 18.3}, "La2": {"Vzz_1e21_V_per_m2": 6.45, "asymmetry": 0.91, "Vzz_axis": "at right angles to c", "isotope": "139La", "quadrupole_coupling_size_MHz": 32.1, "highest_NQR_line_MHz": 6.28}, "Ni": {"Vzz_1e21_V_per_m2": 4.66, "asymmetry": 0.0, "isotope": "61Ni", "quadrupole_coupling_size_MHz": 18.2, "highest_NQR_line_MHz": 9.12}, "Ge": {"Vzz_1e21_V_per_m2": -1.43, "asymmetry": 0.0, "isotope": "73Ge", "quadrupole_coupling_size_MHz": 6.77, "highest_NQR_line_MHz": 1.13}}}, "ground_state": {"method": "r²SCAN", "program": "our DFT code", "energy_above_hull_meV_per_atom": 34, "magnetic_order": "none"}, "notes_on_the_results": {"notes": ["At Ni and Ge, a coarser mesh of k-points may change the gradient by up to a quarter, or by 0.04 × 10²¹ V/m² where it is small.", "Where the asymmetry is near 1, Vzz's sign and axis say little."]}, "run_times": {"this_property": ["Our DFT code, r²SCAN single point with electric field gradients (9 atoms, 1,900 k-points): 29 s on 16 vCPUs (AMD EPYC).", "Our DFT code, r²SCAN single point with electric field gradients (9 atoms, 896 k-points): 72 s on 4 vCPUs (AMD EPYC).", "Together these used 13 vCPU-minutes."]}}